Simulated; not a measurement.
{"defect": "interstitial H", "place": "0.0 Å into the amorphous Al₂O₃ from interface 2, the lower (001) face of Ge under Al₂O₃", "stack": "Al₂O₃ on Ge(001)", "series": ["interstitial H in a stack of Al₂O₃ on Ge(001), by its depth at interface 2, the lower (001) face of Ge under Al₂O₃"], "model": "The clean cell has 242 atoms and is 11.4 × 11.4 Å in the plane. It repeats 17 Å of Ge and 13 Å of amorphous Al₂O₃, with no vacuum. The cell is a periodic stack of 17 Å of Ge(001), at its own r²SCAN lattice in the plane, and 13 Å of amorphous Al₂O₃, of about 3.1 g/cm³. The channel's two faces have 25 Ge–O and 4 Ge–H bonds, and 2 Ge–Ge between their own atoms. The film has just enough oxygen to close every shell. The learned potentials NEP89 and PET-MAD melted the film and cooled it over about 140 ps, with restraints that kept the faces' chosen bonds, the layers and a small dipole, and kept it from crystallising. It was chosen from several such quenches for a clean gap and a weak field in the channel, in r²SCAN. r²SCAN made and undid 12 defects in it, to let it settle, and relaxed its atoms and its period. A real interface has many local structures, and this is only one model. ", "method": "Plane-wave PAW DFT in our DFT code, with waves that fade out about a cutoff of 510 eV and end at 561, the one k-point (¼, ¼, ¼) and 0.01 eV of Gaussian smearing. The meta-GGA r²SCAN and the screened hybrid HSE06 each relaxed all the atoms, at a fixed lattice. The learned potential PET-MAD, which knows no charge, relaxed 70 starts near this site and proposed 26 forms. Rough neutral single points, and then the relaxed states' orbitals, suggested which charges could be stable with the Fermi level between about -1.6 and 2.5 eV on HSE06's scale below. No charge past ±4 was tried, nor past ±2 in a cell that differs from the clean one only by an O atom or an added H. r²SCAN relaxed the likeliest forms, and some that were built by rule, with the charge +1, 0 or −1. In each charge that it held, it also relaxed any new form among the lowest two that another learned potential found from those forms and 32 or more distortions. That search had two rounds, whose starts and forms are counted together, repeats included. The second had more and other distortions, and handed up to twice as many forms to r²SCAN. HSE06 relaxed the lowest of them and further starts, with the charge +1, 0 or −1. Each charge's lowest state was then solved again, in every functional, with a free spin and a search for lower electronic states. A charge counts only if it stays at the defect. Its periodic images are removed by this study's own solution of Komsa and Pasquarello's model, with a Gaussian charge and a fitted dipole between layers of calculated permittivity, lined up at the far atoms. As a check, HSE06 relaxed each state again in a cell of twice the area, without that search. A layer's band edges are calculated apart, in the same functional on a k-mesh, and lined up by the potential at its inner atoms. They are the bulk material's, and lack a thin layer's confinement, though a monolayer's are those of the lone sheet. A crystal's have r²SCAN's shift from spin–orbit coupling, which nothing else has, and a glass's lie in the tails of its bands. No energy has vibrations or temperature.", "known_errors": "Against 10 measured levels of dangling bonds at Si and SiC under SiO₂, HSE06 was 0.58 eV off on average (28% of the gap). That failed our check, as it did no better between like cases than predicting no change. On Si its +1/0 levels were on average 0.31 eV too low (28%), and its 0/−1 levels 0.13 eV too high (12%). On SiC those of a C adatom over a second-layer C, which may not be the measured centre, were 2.01 eV too high (62%). Against 46 measured levels of main-group defects in bulk crystals, placed in the middle of such stacks' channels, HSE06 gave a value for 43, and was 0.13 eV off on average (7% of the gap). That missed our marks, but beat predicting no change between like cases. Against 24 measured levels of transition metals placed likewise, HSE06 was 0.18 eV off on average (13% of the gap). That passed our check. Against 9 measured levels in insulators, which are less surely assigned, HSE06 gave a value for 7, and was 0.54 eV off on average (8% of the insulator's calculated gap), mostly too low. That missed our marks, but beat predicting no change between like cases. Against 36 measured valence offsets at insulators, HSE06 was 0.73 eV off on average (36% of their size), mostly too low. That missed our marks, but beat predicting no change between like cases. HSE06's isotropic hyperfine couplings were a median of 22% from 9 measured ones. That missed our marks, but beat predicting no change between like cases. This stack's HSE06 barrier for holes from Ge into amorphous Al₂O₃, as a mean over its interfaces, is 0.90 eV (28%) under one laboratory's measurement. A 4×4 k-mesh moved r²SCAN's formation energies of seven defects by up to 0.03 eV (about 1%) in a stack on Si that is 12 Å wide, and a Si vacancy's by 0.18 eV (about 5%) in one of 11 Å. The search for forms had one round unless the method says two, and it can miss a lower one, above all in a glass. After one round, a harder search put some charge over 0.1 eV lower in r²SCAN in 18 of 70 random defects, by 0.55 eV on average (19% of those formation energies) and up to 1.3. After two, a third round did so in 8 of 50 others, by 0.47 eV on average (23% of those formation energies) and up to 1.0. A state with fewer than two unpaired electrons had our DFT code's light search for lower electronic states, and its standard one lowered none of 180 such states. In 139 defects, VASP's r²SCAN levels on the same structures differed by 0.02 eV on average (0.8% of the first layer's HSE06 gap).", "notes": ["The defect may have further levels in its own layer's wider gap, since a charge whose orbital lies in the bands of Ge can't be kept on it here.", "In charge −1 it lies 1.0 Å into the Ge from interface 2, the lower (001) face of Ge under Al₂O₃.", "At a level outside the gap of Ge, one of the two charges would in time give its carrier to those bands. It stays at the defect here, since this thin cell's gap is wider or its own atoms hold it."], "conventions": "Edges, levels and orbitals count from each functional's own valence edge of Ge, where that layer comes nearest to the defect. A formation energy has the Fermi level there, and exchanges atoms with H₂ molecules. Atoms keep their numbers in the clean stack. The near atoms' places count from the defect's centre, with z across the layers. Each is at its periodic image nearest that, so a bond may cross the cell's edge. An IAO charge is an atom's charge in our DFT code's intrinsic atomic orbitals. A distortion includes any shift of whole layers against each other, which so small a cell can exaggerate.", "band_edges_eV": {"HSE06": {"Ge": {"valence": 0.0, "conduction": 0.67}, "amorphous Al₂O₃": {"valence": -2.26, "conduction": 3.18}}, "HISS": {"Ge": {"valence": 0.0, "conduction": 0.93}, "amorphous Al₂O₃": {"valence": -2.7, "conduction": 3.81}}, "TASK": {"Ge": {"valence": 0.0, "conduction": 0.73}, "amorphous Al₂O₃": {"valence": -1.77, "conduction": 4.34}}, "r²SCAN": {"Ge": {"valence": 0.0, "conduction": 0.26}, "amorphous Al₂O₃": {"valence": -1.65, "conduction": 2.73}}, "G₀W₀ from HSE06, in the bulk crystal, on HSE06's scale, with no like correction to the defect's levels": {"known_error": "G₀W₀'s edges aren't shown to be better than the hybrids'.", "Ge": {"valence": -0.51, "conduction": 0.27}}}, "lowest held charges as the Fermi level rises through the gap of Ge": {"HSE06": ["+1"], "HISS": ["+1"], "TASK": ["+1", "−1"], "r²SCAN": ["+1"]}, "charge_transition_levels": [{"charges": "+1/−1", "eV": {"HSE06": 0.82, "HISS": 1.03, "TASK": 0.61, "r²SCAN": 0.54}, "against Ge": {"over the conduction edge": ["HSE06", "HISS", "r²SCAN"], "in the gap": ["TASK"]}, "in_HSE06": {"both_charges_can_be_the_lowest": true, "mass_weighted_distortion_angstrom_root_u": 6.8, "note": "The two charges differ in their bonds, so the distortion and any relaxation energy include that rebonding, which may have a barrier.", "from the edges of Ge, eV": {"over_valence": 0.82, "under_conduction": -0.15}, "from the edges of amorphous Al₂O₃, eV": {"over_valence": 3.07, "under_conduction": 2.37}, "eV in a cell of twice the area": 0.82}}], "charge_states": [{"charge": "+1", "formation_energy_eV": {"HSE06": -0.71, "HISS": -0.93, "r²SCAN": -0.42}, "in_HSE06": {"net_spin_moment_mu_B": 0, "atoms": [{"atom": "H243", "bonds_angstrom": {"O181": 0.965}, "iao_charge": 0.38}], "new_bonds_angstrom": {"O181–H243": 0.96}, "largest_move_of_a_host_atom_angstrom": {"within 5 Å": 0.16, "beyond": 0.05}, "included_correction_for_periodic_images_eV": 0.08, "near_atoms_angstrom": {"H243": [0.0, 0.0, 0.0], "O181": [0.23, 0.35, -0.87], "Al218": [-1.25, 1.18, -1.54], "Al239": [1.45, -0.72, -1.66], "O113": [-2.38, -0.21, -0.91], "Ge12": [-1.03, -1.32, 1.97], "O112": [1.13, -2.24, -0.92], "Ge2": [0.28, -2.85, 0.47], "O173": [-1.78, 2.42, -0.44], "O117": [2.94, -0.01, -0.96], "Ge3": [-2.99, -0.49, 0.73], "H114": [0.49, 3.02, -0.92], "Ge15": [1.78, 1.78, 1.97], "Ge20": [0.4, 0.22, 3.31], "Ge7": [3.41, 0.43, 0.79], "O121": [-0.22, 2.08, -2.9], "O142": [1.28, -0.59, -3.41]}}, "change of HSE06's formation energy in a cell of twice the area, eV": 0.02, "higher_forms_without_the_electronic_search": {"r²SCAN": [{"eV_higher": 1.42, "net_spin_moment_mu_B": 0, "new_bonds_angstrom": {"Ge2–H243": 1.75, "Ge12–H243": 1.65}, "broken_bonds_angstrom": {"Ge2–Ge12": 3.35}}, {"eV_higher": 1.52, "net_spin_moment_mu_B": 0, "new_bonds_angstrom": {"Ge2–H243": 1.74, "Ge13–H243": 1.64}, "broken_bonds_angstrom": {"Ge2–Ge13": 3.33}}]}}, {"charge": "−1", "formation_energy_eV": {"HSE06": 0.93, "HISS": 1.14, "r²SCAN": 0.65}, "in_HSE06": {"net_spin_moment_mu_B": 0, "atoms": [{"atom": "H243", "bonds_angstrom": {"Ge7": 1.606}, "iao_charge": -0.17}, {"atom": "Ge7", "bonds_angstrom": {"H243": 1.606, "O117": 1.832, "Ge15": 2.402, "Ge16": 2.44}, "bond_angles_degrees": [93.0, 95.0, 97.9, 117.5, 118.0, 122.0], "iao_charge": 0.65, "iao_charge_in_the_clean_stack": 0.84}, {"atom": "O109", "bonds_angstrom": {"Ge8": 1.768, "Al148": 1.898}, "bond_angles_degrees": [134.0], "iao_charge": -0.84, "iao_charge_in_the_clean_stack": -0.77}], "new_bonds_angstrom": {"Ge7–H243": 1.61}, "broken_bonds_angstrom": {"Ge7–O109": 2.32}, "largest_move_of_a_host_atom_angstrom": {"within 5 Å": 0.57, "beyond": 0.16}, "included_correction_for_periodic_images_eV": 0.05, "near_atoms_angstrom": {"O181": [0.18, 0.31, -0.83], "Al218": [-1.2, 1.13, -1.43], "Al239": [1.28, -0.69, -1.64], "Ge12": [-1.0, -1.27, 1.9], "H243": [1.95, -1.19, 1.08], "O113": [-2.52, -0.16, -0.89], "O112": [0.98, -2.34, -1.14], "Ge2": [0.3, -2.77, 0.4], "O173": [-1.78, 2.44, -0.42], "O117": [2.89, -0.11, -1.02], "Ge7": [3.01, -0.02, 0.81], "Ge3": [-3.02, -0.48, 0.76], "Ge15": [1.83, 1.76, 1.91], "H114": [0.49, 3.01, -0.95], "Ge20": [0.39, 0.27, 3.26], "O121": [-0.19, 2.12, -2.93], "O142": [1.25, -0.61, -3.44], "Al148": [3.92, 1.18, -1.8], "O109": [4.34, 1.7, -0.02], "Ge16": [4.77, -1.17, 2.05], "Ge8": [5.67, 2.59, 0.72]}}, "change of HSE06's formation energy in a cell of twice the area, eV": 0.02, "higher_forms_without_the_electronic_search": {"HSE06": [{"eV_higher": 0.14, "net_spin_moment_mu_B": 0, "new_bonds_angstrom": {"O181–H243": 0.97}, "broken_bonds_angstrom": {"Ge7–O109": 3.01}}], "r²SCAN": [{"eV_higher": 0.04, "net_spin_moment_mu_B": 0, "new_bonds_angstrom": {"Ge2–H243": 1.63}, "broken_bonds_angstrom": {"Ge2–O108": 2.78}}, {"eV_higher": 0.2, "net_spin_moment_mu_B": 0, "new_bonds_angstrom": {"O181–H243": 0.97}, "broken_bonds_angstrom": {"Ge7–O109": 3.01}}, {"eV_higher": 0.62, "net_spin_moment_mu_B": 0, "new_bonds_angstrom": {"Ge13–H243": 1.58, "O112–Al183": 2.13}, "broken_bonds_angstrom": {"Ge13–Ge18": 3.14}}, {"eV_higher": 0.72, "net_spin_moment_mu_B": 0, "new_bonds_angstrom": {"Ge10–H243": 1.6}, "broken_bonds_angstrom": {"Ge1–Ge10": 2.96}}, {"eV_higher": 1.28, "net_spin_moment_mu_B": 0, "new_bonds_angstrom": {"Ge12–H243": 1.58}}]}}], "charges_tried_and_not_held": {"HSE06": {"0": "a hole lay in the stack's own filled states, wholly or in part"}, "r²SCAN": {"0": "an electron lay in the stack's own empty states, wholly or in part"}}, "agreement_of_the_functionals": {"formation_energies_of_one_sign": "2 of 2"}, "run_times": ["r²SCAN relaxation in our DFT code, 29 runs (242 to 243 atoms): 102 to 666 s each on 16 vCPUs (AMD EPYC, Intel Xeon, Intel Xeon 6975P-C).", "search of the defect's forms with the learned potential PET-MAD, 2 runs (243 atoms): 374 to 557 s each on 16 vCPUs (AMD EPYC).", "r²SCAN single point with a search for lower states in our DFT code, 3 runs (242 to 243 atoms): 150 to 397 s each on 16 vCPUs (AMD EPYC, Intel Xeon).", "r²SCAN rough single points on the proposed forms in our DFT code, 5 runs (243 atoms): 51 to 334 s each on 16 vCPUs (AMD EPYC, Intel Xeon, Intel Xeon Platinum 8488C).", "relaxations with a learned potential, and not DFT, 4 runs (243 atoms): 9 to 15 s each on one shared H100.", "HSE06 relaxation in our DFT code, 4 runs (242 to 243 atoms): 205 to 383 s each on 32 vCPUs (AMD EPYC).", "HSE06 single point with a search for lower states in our DFT code, 3 runs (242 to 243 atoms): 45 to 51 s each on one H100.", "HSE06 relaxation in our DFT code, 4 runs (243 to 485 atoms): 33 to 65 s each on one H100.", "HISS single point with a search for lower states in our DFT code, 2 runs (243 atoms): 62 to 74 s each on one H100.", "HISS single point with a search for lower states in our DFT code (242 atoms): 83 s on one H200.", "TASK single point with a search for lower states in our DFT code, 2 runs (243 atoms): 13 to 14 s each on one H100.", "TASK single point with a search for lower states in our DFT code (242 atoms): 160 s on 16 vCPUs (AMD EPYC).", "r²SCAN relaxation in our DFT code (242 atoms): 12 s on one H100."]}